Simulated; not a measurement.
{"formula": "YSc3Se6", "space_group": "P2_1/m", "property": "spin–orbit splittings at the band edges", "method": {"name": "r²SCAN with spin–orbit coupling", "program": "dft", "known_error": "In our tests on 11 semiconductors with no atom heavier than tellurium, r²SCAN's split-off energies were typically 5% under the measured ones (in Carrier and Wei, arXiv:cond-mat/0403409), while its gaps are usually too narrow, and its spin splittings have had only one test against measurement (Sakano et al., arXiv:1205.3005)."}, "notes": ["The bands, and so the gap, were made self-consistent with spin–orbit coupling, with no atom moved.", "The crystal has an inversion, which with time reversal keeps every level twofold, so no band's spins are split."], "caution": "Some of these results are doubtful; see the notes after them.", "values": {"r²SCAN_gap_without_the_coupling_eV": 0.77, "r²SCAN_gap_with_the_coupling_eV": 0.71, "valence_top_at": "Γ", "conduction_bottom_at": "Γ", "valence_spin_splitting_meV": 0, "valence_spin_splitting_coefficient_α_eV_Å": 0, "conduction_spin_splitting_meV": 0, "conduction_spin_splitting_coefficient_α_eV_Å": 0}, "structure": {"cell": {"a": 11.561, "b": 3.909, "c": 11.381, "beta": 112.37}, "sites": [["Y", "2e", 0.0491, 0.25, 0.2056], ["Sc", "2e", 0.1662, 0.25, 0.5957], ["Sc", "2e", 0.437, 0.25, 0.338], ["Sc", "2e", 0.7058, 0.25, 0.9802], ["Se", "2e", 0.1064, 0.25, 0.9684], ["Se", "2e", 0.3923, 0.25, 0.5616], ["Se", "2e", 0.4534, 0.25, 0.113], ["Se", "2e", 0.7418, 0.25, 0.757], ["Se", "2e", 0.7911, 0.25, 0.2385], ["Se", "2e", 0.9264, 0.25, 0.5878]], "relaxed_in": "r²SCAN", "starting_structure": "a calculated one from the Alexandria database"}, "ground_state": {"method": "r²SCAN", "program": "dft", "energy_above_hull_meV_per_atom": 38, "magnetic_order": "none"}, "notes_on_the_results": {"notes": ["Without the coupling, the valence edge at Γ has three levels within 439 meV. With it, the second pair of levels there lies 334 meV lower than the first, and the third 665 meV lower. The closest fit to one threefold level has a split-off energy of 400 meV. That doesn't count as a value, since levels so far apart may be unrelated, and fit by chance.", "Without the coupling, the conduction edge isn't a threefold level that lies clear of the other bands, so it gets no split-off energy.", "The remaining notes are on the crystal's structure and ground state.", "At its size, the gap in r²SCAN is typically 20 to 40% too narrow, by our tests, and can be under half the real one."]}, "run_times": {"this_property": ["r²SCAN+SOC single point with band energies (20 atoms, 40 k-points, with a search for the band edges over many further k-points): 35 s on 16 vCPUs (AMD EPYC)."]}}